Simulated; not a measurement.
{"formula": "Ac6PuO12", "space_group": "R-3", "property": "magnetic ground state among collinear orders", "method": {"name": "r²SCAN", "program": "dft", "known_error": "On compounds of Ce, Yb and the actinides in our tests, it told rightly whether a magnet has a net moment or is an antiferromagnet in 29 of 41, and gave moments to 30 of 43 that have no magnetic order."}, "notes": ["The moments are spins alone, and a site's is that within a sphere whose radius is about 0.4 of its atom's shortest bond.", "A label such as O2 counts that element's sites, in the structure's order.", "The values with spin–orbit coupling rest on a further run, with no atom moved and the spins started along c. All the others leave it out. A small change in an actinide's spin doesn't show that the coupling matters little.", "A partly filled 5f shell has several states in r²SCAN, and a calculation can end in one that is up to 0.1 eV per atom above the lowest, with another gap and another ranking of the magnetic orders.", "The moments on plutonium are the spins alone, without the orbital moment, which opposes the spin and is usually as large or larger. The real moments on plutonium, and their order, may be quite different, or they may vanish.", "r²SCAN puts the filled 5f levels of plutonium too high and the empty ones too low, so the real gap may be much wider than r²SCAN's, as it was by 1.5 to 2 eV in our tests of three dioxides.", "With spin–orbit coupling a gap in r²SCAN is usually too narrow, so it needn't be nearer the real one than the gap without."], "caution": "Some of these results are doubtful; see the notes after them.", "values": {"magnetic_order": "ferromagnetic", "kind_of_order_is_decided_in_this_method": false, "net_moment_μB_per_formula_unit": 2.0, "magnetisation_T": 0.067, "site_moments_μB": {"Pu": 2.12, "O2": -0.08}, "with_spin_orbit": {"sizes_of_spin_moments_μB": {"Pu": 1.93}, "net_spin_moment_μB_per_formula_unit": 1.87}, "without_it_on_the_same_k_points": {"sizes_of_spin_moments_μB": {"Pu": 2.12}, "net_spin_moment_μB_per_formula_unit": 2.0}, "list_of_orders_from_another_structure_or_filling": [{"order": "parallel spins", "energy_meV_per_magnetic_atom": 0}, {"order": "spins opposed in all of the Pu–Pu pairs at 7.11 Å", "energy_meV_per_magnetic_atom": 0.0}, {"order": "spins opposed in 1/3 of the Pu–Pu pairs at 7.11 Å", "energy_meV_per_magnetic_atom": 0.1}]}, "structure": {"cell": {"a": 10.785, "c": 10.315}, "sites": [["Ac", "18f", 0.0462, 0.2537, 0.6489], ["Pu", "3a", 0, 0, 0], ["O", "18f", 0.0381, 0.2275, 0.4048], ["O", "18f", 0.0411, 0.1834, 0.8956]], "relaxed_in": "r²SCAN", "starting_structure": "a calculated one from the Alexandria database"}, "ground_state": {"method": "r²SCAN", "program": "dft", "energy_above_hull_meV_per_atom": 0}, "notes_on_the_results": {"notes": ["By their coarse meshes of k-points, the list's energies can be several meV off.", "The runs in the list of orders had another structure, spin state or filling of the orbitals than the ground state, so their energies don't measure the coupling of its spins.", "The magnetic order is undecided, since the lowest states are too close to rank with confidence. One of them has opposed spins and no net moment, and the values are for another. The spins lie 7.1 Å or more apart and hardly couple, so they would be paramagnetic at all but the lowest temperatures.", "This is the lowest state found from ten collinear starts. The list's distances and energies, per Pu, are from rougher runs with fewer k-points, on one structure close to the final one. With the two compared states relaxed and with the full k-points, the best other state (spins opposed in 1/3 of the pairs at 7.11 Å) lies 0.1 meV per Pu higher. In the rougher runs, an opposed order at 0.0 meV per Pu has a gap in r²SCAN that is 0.07 eV wider than parallel spins'.", "Parallel spins gain 251 meV per Pu on leaving the crystal's symmetry, under which the electrons share a degenerate level's orbitals equally. That comes from filling some of those orbitals rather than others, together with the distortion, and mostly from the filling if the atoms hardly move.", "Spin–orbit coupling, which the search of orders leaves out, splits an f shell's levels by itself, so the real crystal may gain nothing by distorting.", "A distortion to a lower symmetry shifts atoms by up to 0.02 Å, which is averaged out in the structure that is given."]}}